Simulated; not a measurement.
{"formula": "BiScWO6", "space_group": "P-31c", "property": "lattice thermal conductivity", "of": {"temperature_K": 300}, "method": {"name": "harmonic phonons by finite displacements in r²SCAN", "program": "Our DFT code for the forces and phonopy 4.13 for the interpolation, with our own scripts for the force constants and sums", "known_error": "In our tests of r²SCAN, 11 of 136 crystals with a measured structure had an imaginary mode, and in 7 crystals whose lowest mode was at 20i to 73i cm⁻¹, VASP's lay within 9 cm⁻¹ of it."}, "notes": ["The vibrations are calculated without spin–orbit coupling, which can shift them with such heavy atoms.", "The remaining notes are on the crystal's structure and ground state.", "The gap in r²SCAN is typically 20 to 30% too narrow, by our tests.", "With spin–orbit coupling a gap in r²SCAN is usually too narrow, so it needn't be nearer the real one than the gap without."], "caution": "Some of these results are doubtful; see the notes after them.", "values": {"conductivity_W_per_m_K": null}, "structure": {"cell": {"a": 5.317, "c": 9.769}, "sites": [["Bi", "2b", 0, 0, 0], ["Sc", "2c", "1/3", "2/3", 0.25], ["W", "2d", "2/3", "1/3", 0.25], ["O", "12i", 0.0239, 0.377, 0.6402]], "relaxed_in": "r²SCAN", "starting_structure": "a calculated one from the Alexandria database"}, "ground_state": {"method": "r²SCAN", "program": "our DFT code", "energy_above_hull_meV_per_atom": 41, "magnetic_order": "none"}, "notes_on_the_results": {"notes": ["No conductivity was calculated, since the Boltzmann equation needs every phonon to be real.", "There are imaginary modes at 2 of the 4 wavevectors that were calculated. The lowest calculated mode is 80i cm⁻¹ at Γ. It has 40% of its kinetic energy on Sc, 37% on O and 19% on Bi, and moves the atoms mostly along c. Sc moves furthest. So the crystal would distort at 0 K, unless zero-point motion prevents it. Heat can make such a structure stable, which harmonic phonons can't show."]}, "run_times": {"this_property": ["Our DFT code, r²SCAN single point (18 atoms, 144 k-points): 18 s on 4 vCPUs (AMD EPYC).", "Our DFT code, r²SCAN single point, 47 runs: from 15 s (18 atoms, 144 k-points) to 95 s (36 atoms, 72 k-points) on 16 vCPUs, summing to 28 min.", "Our DFT code, r²SCAN DFPT permittivity and Born charges with their ground state (18 atoms, 75 k-points, further k-points of its own for the field's response): 19 s on 16 vCPUs (AMD EPYC).", "phonopy, phonon spectrum and thermal properties from given force constants (18 atoms): 5 s on 4 vCPUs (AMD EPYC).", "phonopy, phonon density of states from given force constants (18 atoms): 3 s on 4 vCPUs (AMD EPYC).", "Together these used 7.6 vCPU-hours."]}}